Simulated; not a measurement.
{"formula": "LaY2ScSe6", "space_group": "R3", "property": "Pockels effect", "method": {"name": "r²SCAN perturbation theory for χ⁽²⁾, the Raman tensors and the Born charges, and r²SCAN+rVV10 finite displacements for the vibrations at Γ, in a clamped cell at 0 K and at low optical frequency", "program": "The DFT code, with our own scripts for combining those by Veithen, Gonze and Ghosez's formula", "known_error": "In our tests on ten bulk crystals with gaps over 1.5 eV in r²SCAN, a main entry was typically 16% from the measured one and 0.6 to 1.3 times it, but three or four times off against films of AlN and GaN, and other entries were rougher."}, "notes": ["r is in Voigt's notation, with x along a and z along c. Symmetry gives the entries that aren't listed, and all change sign in the inverted crystal.", "Each largest value is over all polarisations of the light and directions of the field. The field's sense, which isn't given, is the one that makes r positive, and its parts' signs follow that.", "A field E changes the refractive index n by −n³rE/2.", "The remaining notes are on the crystal's structure and ground state.", "The gap in r²SCAN+rVV10 is typically 20 to 30% too narrow, by our tests."], "values": {"largest_r_pm_per_V": 2.07, "largest_n3r_pm_per_V": 36.8, "largest_n3r_over_the_permittivity_along_the_field_pm_per_V": 2.11, "of_the_largest_r": {"light_polarised": "at θ = 76° from z and φ = −46° from x", "field": "at θ = 54° from z and φ = −41° from x", "electrons_part_pm_per_V": 0.75, "ions_part_pm_per_V": 1.32, "clamped_permittivity_along_the_field": 17.4, "vibrations_that_give_most": [{"frequency_cm-1": 193, "part_pm_per_V": -0.46, "kinetic_energy": "60% on Se, 22% on Y and 12% on Sc"}, {"frequency_cm-1": 203, "part_pm_per_V": 0.43, "kinetic_energy": "61% on Sc, 20% on Se and 17% on Y"}, {"frequency_cm-1": 176, "part_pm_per_V": 0.39, "kinetic_energy": "52% on Se and 42% on Y"}]}, "r_pm_per_V": {"r13": 1.25, "r22": 1.12, "r11": -1.04, "r33": 0.62, "r51": 0.51, "r41": -0.04}, "electrons_parts_pm_per_V": {"r13": 0.34, "r22": 0.41, "r11": -0.39, "r33": 0.28, "r51": 0.34, "r41": 0.0}, "ions_parts_pm_per_V": {"r13": 0.91, "r22": 0.72, "r11": -0.65, "r33": 0.35, "r51": 0.17, "r41": -0.04}, "refractive_indices_for_light_polarised": {"across c": 2.608, "along c": 2.603}}, "structure": {"cell": {"a": 7.167, "c": 19.195}, "sites": [["La", "3a", 0, 0, 0], ["Y", "3a", 0, 0, 0.2009], ["Y", "3a", 0, 0, 0.7089], ["Sc", "3a", 0, 0, 0.5116], ["Se", "9b", 0.0081, 0.3584, 0.7744], ["Se", "9b", 0.055, 0.6898, 0.2715]], "relaxed_in": "r²SCAN+rVV10", "starting_structure": "a calculated one from the Alexandria database"}, "ground_state": {"method": "r²SCAN+rVV10", "program": "dft", "energy_above_hull_meV_per_atom": 90, "magnetic_order": "none"}, "notes_on_the_results": {"notes": ["The electrons' response keeps r²SCAN's own gap, which is about 2.3 eV on its k-mesh, though a mesh can miss the band edges. The cell is clamped, as above its acoustic resonances, so the part that a piezoelectric strain adds is left out.", "The product n³r is largest for about the same light and field as r.", "The ratio of n³r to the clamped permittivity along the field is largest for about the same light and field as r."]}, "run_times": {"this_property": ["r²SCAN DFPT Raman tensors and χ⁽²⁾ with their ground state (10 atoms, 4×4×4 k-mesh, further k-points of its own for the field's response): 3.0 min on 16 vCPUs (Intel Xeon).", "r²SCAN+rVV10 finite-difference Γ-point phonons with their ground state (10 atoms, 4×4×4 k-mesh): 2.6 min on 16 vCPUs (Intel Xeon).", "r²SCAN DFPT permittivity and Born charges with their ground state (10 atoms, 4×4×4 k-mesh, further k-points of its own for the field's response): 13 s on 16 vCPUs (AMD EPYC).", "Together these used 93 vCPU-minutes."]}}